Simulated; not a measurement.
{"formula": "Sc2AuC", "space_group": "P6_3/mmc", "property": "electric field gradients and quadrupole couplings", "method": {"name": "r²SCAN", "program": "dft", "known_error": "These runs use the DFT code's usual PAW data, as the ground state did."}, "notes": ["The gradients are for atoms at rest. Vzz is the tensor's principal value of largest size. A coupling is the size of eQVzz/h, for the isotope's tabulated quadrupole moment Q (Stone, IAEA, INDC(NDS)-0833, 2021).", "Spin–orbit coupling is left out, which can move the gradients at and beside Au. In our tests it moved some heavy elements' by next to nothing, and Bi's in Bi₂Se₃ by over half.", "The gradients are those of the magnetic state, whose order, uneven filling of the orbitals or slight distortion can give a site a gradient or an asymmetry that the structure's symmetry forbids. Where it makes a site's atoms differ, the largest is given. An NQR line leaves out the hyperfine field of that order, which would split it."], "caution": "Some of these results are doubtful; see the notes after them.", "structure": {"cell": {"a": 3.408, "c": 13.323}, "sites": [["Sc", "4f", "1/3", "2/3", 0.5901], ["Au", "2c", "1/3", "2/3", 0.25], ["C", "2a", 0, 0, 0]], "relaxed_in": "r²SCAN", "starting_structure": "a calculated one from the Open Quantum Materials Database"}, "values": {"sites": {"Sc": {"Vzz_1e21_V_per_m2": 2.05, "asymmetry": 0.0, "isotope": "45Sc", "quadrupole_coupling_size_MHz": 10.9, "highest_NQR_line_MHz": 2.33}, "Au": {"Vzz_1e21_V_per_m2": 3.29, "asymmetry": 0.0, "Vzz_axis": "along c", "isotope": "197Au", "quadrupole_coupling_size_MHz": 43.5, "highest_NQR_line_MHz": 21.7}, "C": {"Vzz_1e21_V_per_m2": 0.63, "asymmetry": 0.0}}}, "ground_state": {"method": "r²SCAN", "program": "dft", "energy_above_hull_meV_per_atom": 31, "magnetic_order": "antiferromagnetic", "kind_of_order_is_decided_in_this_method": false}, "notes_on_the_results": {"notes": ["By Löwdin's projections in the DFT code, Au's d orbitals hold 9.69 electrons, and dxy + dx²−y² − (dxz + dyz)/2 − dz² is +0.04, with z along the axis of Vzz. These counts move charge from anions to cations, so they compare only between sites with like neighbours, and to about 0.03 electron. A positive imbalance makes Vzz more positive, but uneven p orbitals, which aren't counted, often outweigh it.", "The gradient at Au is less sure than the known error says. Those of linear gold(I) were 11 to 38% too small, and those of square-planar gold(III) up to 1.9 mm/s off, most of all where the measured one is near zero.", "At Sc and C, a coarser mesh of k-points may change the gradient by up to a quarter, or by 0.04 × 10²¹ V/m² where it is small.", "The remaining notes are on the crystal's structure and ground state.", "The magnetic order is undecided, since the lowest states are too close to rank with confidence. Only some starts reach its moments, and DFT often gives such a metal moments that the real one lacks, so this one's may not be real."]}, "run_times": {"this_property": ["r²SCAN single point with electric field gradients (8 atoms, 4,032 k-points, spin-polarised): 6.4 min on 4 vCPUs (Intel Xeon).", "r²SCAN single point with electric field gradients on a coarser k-mesh as a check (8 atoms, 1,805 k-points, spin-polarised): 1.8 min on 4 vCPUs (Intel Xeon).", "r²SCAN single point (8 atoms, 900 k-points, spin-polarised): 1.8 min on 4 vCPUs (AMD EPYC).", "Together these used 40 vCPU-minutes."]}}